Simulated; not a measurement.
{"material": "β-Al₀.₇₅Ga₁.₂₅O₃/β-Ga₂O₃ on β-Al₀.₇₅Ga₁.₂₅O₃(010)", "family": "junctions of β-Ga₂O₃'s alloys", "design": {"substrate": "beta-Al0.75Ga1.25O3", "face": "010", "first": "beta-Al0.75Ga1.25O3", "second": "beta-Ga2O3"}, "junction": "β-Al₀.₇₅Ga₁.₂₅O₃/β-Ga₂O₃ on β-Al₀.₇₅Ga₁.₂₅O₃(010)", "structure": "β-gallia", "substrate": "β-Al₀.₇₅Ga₁.₂₅O₃", "face": "(010)", "method": {"program": "dft", "version": "0.2.0 for most permittivities and relaxations of superlattices", "settings": "PAW at 520 eV. Each layer is relaxed in r²SCAN as a strained bulk crystal. Its band edges are those of a dielectric-dependent hybrid, which is PBE0 with its share of exact exchange set once to the inverse of the layer's electronic permittivity in r²SCAN. r²SCAN adds the shifts from a finer k-mesh and from spin–orbit coupling. The potentials at the atoms of an r²SCAN superlattice line up the two layers, whose middles are held while the interfaces relax, and the barriers are the mean of its two interfaces'."}, "check_against_measurements": {"summary": "The barrier for electrons was compared with 10 measured junctions of β-(Al,Ga)₂O₃ on β-Ga₂O₃ (Bhuiyan et al., 2020, 2021 and 2023; Wakabayashi et al., 2018), each a valence offset from photoemission plus measured gaps, with up to 52% Al, which was rounded to eighths. Its mean error was 0.07 eV in a value and 0.12 eV in a change between two junctions, but nine of the ten come from one laboratory and are uncertain by 0.15 to 0.2 eV, and four are on (100), which isn't offered here since its calculated value depends by up to 0.2 eV on where the alloy's cell is cut. The barrier for holes, on which the type of alignment rests, failed its check, and the face's effect, alloys with In or more Al, other substrates and the gaps are unchecked.", "properties": {"barrier for electrons": {"bar": "met", "least_change_taken_as_resolved": "0.2 eV"}}, "failed": {"barrier for holes": "an error in a change of 0.133 eV, against a bar of 0.06 and 0.125 for predicting no change"}}, "warnings": "An alloy is one small ordered cell, the interfaces are undoped, and the atoms don't vibrate. Whether a layer could be grown, or would relax its strain, separate or take another structure, is untested.", "definitions": "The barrier for electrons is the second layer's conduction edge less the first's, and that for holes is the first's valence edge less the second's. Of the four methods, the last is the result, and the only one that the check against measurements speaks of. The substrate only sets the lattice in the plane. Strain is positive under tension, against a lattice that in an alloy is interpolated linearly between calculated ones.", "barriers_from_the_first_layer_into_the_second_eV": {"r²SCAN": {"electrons": -0.738, "holes": 0.209}, "HSE06": {"electrons": -0.706, "holes": 0.191}, "dielectric-dependent hybrid": {"electrons": -0.8, "holes": 0.032}, "that hybrid with spin–orbit coupling": {"electrons": -0.8, "holes": 0.032}}, "calculated_alignment": "between straddling and staggered, as one barrier is under 0.1 eV", "layers": [{"material": "β-Al₀.₇₅Ga₁.₂₅O₃", "is_an_ordered_model_of_an_alloy": true, "strains_along_the_cell_vectors_in_the_plane_percent": [0.0, 0.0], "principal_strains_in_the_plane_percent": [-0.0, 0.0], "strain_along_the_growth_percent": -0.58, "mean_bonds_A": {"Al–O": 1.932, "Ga–O": 1.984, "Ga–O in tetrahedra": 1.841}, "electronic_permittivity_r2scan": 3.44, "share_of_exact_exchange": 0.29, "orbitals_of_the_edges_r2scan": {"valence": {"O 2p": 0.985, "Ga 3d": 0.005}, "conduction": {"O 2s": 0.309, "O 2p": 0.053, "Al 3s": 0.129, "Ga 4s": 0.496, "Ga 4p": 0.012}}, "gap_eV": {"r²SCAN": 3.689, "HSE06": 4.825, "dielectric-dependent hybrid": 5.972, "that hybrid with spin–orbit coupling": 5.973}, "structure_before_relaxing_A": {"symbols": ["O", "O", "O", "O", "O", "O", "O", "O", "O", "O", "O", "O", "Al", "Al", "Al", "Ga", "Ga", "Ga", "Ga", "Ga"], "cell": [[5.738, 0.0, 0.0], [-2.903396, 11.732079, 0.0], [0.0, 0.0, 2.991]], "positions": [[0.15212, 1.935793, 0.0], [2.728206, 2.02965, 0.0], [0.034582, 5.819111, 0.0], [2.800022, 5.912968, 0.0], [0.106397, 9.70243, 0.0], [2.682484, 9.796286, 0.0], [4.25172, 0.046928, 1.4955], [1.558095, 3.83639, 1.4955], [4.134182, 3.930247, 1.4955], [-1.299578, 7.801833, 1.4955], [1.276508, 7.895689, 1.4955], [-1.417117, 11.685151, 1.4955], [2.949113, 3.988907, 0.0], [-0.114509, 7.743172, 0.0], [1.337189, 1.877133, 1.4955], [1.497415, 9.854947, 1.4955], [4.300404, 1.055887, 0.0], [-1.4658, 10.676192, 0.0], [-0.014102, 4.810153, 1.4955], [2.848706, 6.921927, 1.4955]]}, "structure_after_relaxing_A": {"symbols": ["O", "O", "O", "O", "O", "O", "O", "O", "O", "O", "O", "O", "Al", "Al", "Al", "Ga", "Ga", "Ga", "Ga", "Ga"], "cell": [[5.738, 0.0, 0.0], [-2.903396, 11.732079, 0.0], [0.0, 0.0, 2.973587]], "positions": [[0.208004, 1.953868, 0.0], [2.710891, 2.075685, 0.0], [0.019542, 5.85516, 0.0], [2.798989, 5.834285, 0.0], [0.080509, 9.649936, 0.0], [2.70541, 9.78351, 0.0], [4.257364, 0.053898, 1.486793], [1.571164, 3.815975, 1.486793], [4.086894, 3.926455, 1.486793], [-1.266184, 7.754303, 1.486793], [1.24166, 7.859703, 1.486793], [-1.412066, 11.775427, 1.486793], [2.919724, 3.990357, 0.0], [-0.10968, 7.711602, 0.0], [1.368629, 1.90306, 1.486793], [1.4819, 9.856323, 1.486793], [4.317412, 1.122059, 0.0], [-1.453386, 10.705687, 0.0], [-0.030738, 4.787496, 1.486793], [2.850003, 6.906006, 1.486793]]}}, {"material": "β-Ga₂O₃", "is_an_ordered_model_of_an_alloy": false, "strains_along_the_cell_vectors_in_the_plane_percent": [-1.22, -1.37], "principal_strains_in_the_plane_percent": [-1.43, -1.21], "strain_along_the_growth_percent": 0.84, "mean_bonds_A": {"Ga–O": 1.988, "Ga–O in tetrahedra": 1.836}, "electronic_permittivity_r2scan": 3.75, "share_of_exact_exchange": 0.267, "orbitals_of_the_edges_r2scan": {"valence": {"O 2p": 0.985, "Ga 3d": 0.013}, "conduction": {"O 2s": 0.324, "O 2p": 0.011, "Ga 4s": 0.658, "Ga 4p": 0.007}}, "gap_eV": {"r²SCAN": 3.161, "HSE06": 4.311, "dielectric-dependent hybrid": 5.204, "that hybrid with spin–orbit coupling": 5.204}, "structure_before_relaxing_A": {"symbols": ["O", "O", "O", "O", "O", "O", "O", "O", "O", "O", "O", "O", "Ga", "Ga", "Ga", "Ga", "Ga", "Ga", "Ga", "Ga"], "cell": [[5.738, 0.0, 0.0], [-2.903396, 11.732079, 0.0], [0.0, 0.0, 3.063247]], "positions": [[0.15212, 1.935793, 0.0], [2.728206, 2.02965, 0.0], [0.034582, 5.819111, 0.0], [2.800022, 5.912968, 0.0], [0.106397, 9.70243, 0.0], [2.682484, 9.796286, 0.0], [4.25172, 0.046928, 1.531623], [1.558095, 3.83639, 1.531623], [4.134182, 3.930247, 1.531623], [-1.299578, 7.801833, 1.531623], [1.276508, 7.895689, 1.531623], [-1.417117, 11.685151, 1.531623], [2.949113, 3.988907, 0.0], [-0.114509, 7.743172, 0.0], [1.337189, 1.877133, 1.531623], [1.497415, 9.854947, 1.531623], [4.300404, 1.055887, 0.0], [-1.4658, 10.676192, 0.0], [-0.014102, 4.810153, 1.531623], [2.848706, 6.921927, 1.531623]]}, "structure_after_relaxing_A": {"symbols": ["O", "O", "O", "O", "O", "O", "O", "O", "O", "O", "O", "O", "Ga", "Ga", "Ga", "Ga", "Ga", "Ga", "Ga", "Ga"], "cell": [[5.738, 0.0, 0.0], [-2.903396, 11.732079, 0.0], [0.0, 0.0, 3.06445]], "positions": [[0.144521, 1.948609, 0.0], [2.720323, 2.024743, 0.0], [0.021279, 5.822645, 0.0], [2.813325, 5.909434, 0.0], [0.114281, 9.707337, 0.0], [2.690083, 9.783471, 0.0], [4.265023, 0.043394, 1.532225], [1.565979, 3.841297, 1.532225], [4.141781, 3.917431, 1.532225], [-1.307177, 7.814649, 1.532225], [1.268624, 7.890783, 1.532225], [-1.430419, 11.688685, 1.532225], [2.953961, 3.995037, 0.0], [-0.119357, 7.737042, 0.0], [1.332341, 1.871003, 1.532225], [1.502263, 9.861077, 1.532225], [4.296075, 1.054039, 0.0], [-1.461471, 10.67804, 0.0], [-0.009773, 4.812001, 1.532225], [2.844377, 6.920079, 1.532225]]}}], "superlattice": {"thicknesses_A": {"β-Al₀.₇₅Ga₁.₂₅O₃": 10.4, "β-Ga₂O₃": 10.7}, "atoms_held": [2, 5, 9, 12, 16, 19, 22, 25, 29, 32, 36, 39, 44, 47, 50, 53, 58, 61, 64, 67, 71, 74, 78, 81, 85, 88, 93, 96, 100, 103, 107, 110, 113, 116, 121, 124, 127, 130, 135, 138], "structure_before_relaxing_A": {"symbols": ["O", "O", "O", "O", "O", "O", "O", "O", "O", "O", "O", "O", "O", "O", "O", "O", "O", "O", "O", "O", "O", "O", "O", "O", "O", "O", "O", "O", "O", "O", "O", "O", "O", "O", "O", "O", "O", "O", "O", "O", "O", "O", "Al", "Al", "Al", "Al", "Al", "Al", "Al", "Al", "Al", "Al", "Ga", "Ga", "Ga", "Ga", "Ga", "Ga", "Ga", "Ga", "Ga", "Ga", "Ga", "Ga", "Ga", "Ga", "Ga", "Ga", "Ga", "Ga", "O", "O", "O", "O", "O", "O", "O", "O", "O", "O", "O", "O", "O", "O", "O", "O", "O", "O", "O", "O", "O", "O", "O", "O", "O", "O", "O", "O", "O", "O", "O", "O", "O", "O", "O", "O", "O", "O", "O", "O", "O", "O", "Ga", "Ga", "Ga", "Ga", "Ga", "Ga", "Ga", "Ga", "Ga", "Ga", "Ga", "Ga", "Ga", "Ga", "Ga", "Ga", "Ga", "Ga", "Ga", "Ga", "Ga", "Ga", "Ga", "Ga", "Ga", "Ga", "Ga", "Ga"], "cell": [[5.738, 0.0, 0.0], [-2.903396, 11.732079, 0.0], [0.0, 0.0, 21.13313]], "positions": [[0.208004, 1.953868, 0.0], [0.208004, 1.953868, 2.973587], [0.208004, 1.953868, 5.947174], [0.208004, 1.953868, 8.920761], [2.710891, 2.075685, 2.973587], [2.710891, 2.075685, 5.947174], [2.710891, 2.075685, 8.920761], [0.019542, 5.85516, 0.0], [0.019542, 5.85516, 2.973587], [0.019542, 5.85516, 5.947174], [0.019542, 5.85516, 8.920761], [2.798989, 5.834285, 2.973587], [2.798989, 5.834285, 5.947174], [2.798989, 5.834285, 8.920761], [0.080509, 9.649936, 0.0], [0.080509, 9.649936, 2.973587], [0.080509, 9.649936, 5.947174], [0.080509, 9.649936, 8.920761], [2.70541, 9.78351, 2.973587], [2.70541, 9.78351, 5.947174], [2.70541, 9.78351, 8.920761], [4.257364, 0.053898, 1.486793], [4.257364, 0.053898, 4.46038], [4.257364, 0.053898, 7.433967], [1.571164, 3.815975, 1.486793], [1.571164, 3.815975, 4.46038], [1.571164, 3.815975, 7.433967], [1.571164, 3.815975, 10.407554], [4.086894, 3.926455, 1.486793], [4.086894, 3.926455, 4.46038], [4.086894, 3.926455, 7.433967], [-1.266184, 7.754303, 1.486793], [-1.266184, 7.754303, 4.46038], [-1.266184, 7.754303, 7.433967], [-1.266184, 7.754303, 10.407554], [1.24166, 7.859703, 1.486793], [1.24166, 7.859703, 4.46038], [1.24166, 7.859703, 7.433967], [1.49133, 0.043348, 1.486793], [1.49133, 0.043348, 4.46038], [1.49133, 0.043348, 7.433967], [1.49133, 0.043348, 10.407554], [2.919724, 3.990357, 0.0], [2.919724, 3.990357, 2.973587], [2.919724, 3.990357, 5.947174], [2.919724, 3.990357, 8.920761], [-0.10968, 7.711602, 2.973587], [-0.10968, 7.711602, 5.947174], [-0.10968, 7.711602, 8.920761], [1.368629, 1.90306, 1.486793], [1.368629, 1.90306, 4.46038], [1.368629, 1.90306, 7.433967], [1.4819, 9.856323, 1.486793], [1.4819, 9.856323, 4.46038], [1.4819, 9.856323, 7.433967], [1.4819, 9.856323, 10.407554], [4.317412, 1.122059, 0.0], [4.317412, 1.122059, 2.973587], [4.317412, 1.122059, 5.947174], [4.317412, 1.122059, 8.920761], [-1.453386, 10.705687, 2.973587], [-1.453386, 10.705687, 5.947174], [-1.453386, 10.705687, 8.920761], [-0.030738, 4.787496, 1.486793], [-0.030738, 4.787496, 4.46038], [-0.030738, 4.787496, 7.433967], [2.850003, 6.906006, 1.486793], [2.850003, 6.906006, 4.46038], [2.850003, 6.906006, 7.433967], [2.850003, 6.906006, 10.407554], [0.144521, 1.948609, 11.93978], [0.144521, 1.948609, 15.00423], [0.144521, 1.948609, 18.06868], [2.720323, 2.024743, 11.93978], [2.720323, 2.024743, 15.00423], [2.720323, 2.024743, 18.06868], [2.720323, 2.024743, 0.0], [0.021279, 5.822645, 11.93978], [0.021279, 5.822645, 15.00423], [0.021279, 5.822645, 18.06868], [2.813325, 5.909434, 11.93978], [2.813325, 5.909434, 15.00423], [2.813325, 5.909434, 18.06868], [2.813325, 5.909434, 0.0], [0.114281, 9.707337, 11.93978], [0.114281, 9.707337, 15.00423], [0.114281, 9.707337, 18.06868], [2.690083, 9.783471, 11.93978], [2.690083, 9.783471, 15.00423], [2.690083, 9.783471, 18.06868], [2.690083, 9.783471, 0.0], [4.265023, 0.043394, 10.407554], [4.265023, 0.043394, 13.472004], [4.265023, 0.043394, 16.536455], [4.265023, 0.043394, 19.600905], [1.565979, 3.841297, 13.472004], [1.565979, 3.841297, 16.536455], [1.565979, 3.841297, 19.600905], [4.141781, 3.917431, 10.407554], [4.141781, 3.917431, 13.472004], [4.141781, 3.917431, 16.536455], [4.141781, 3.917431, 19.600905], [-1.307177, 7.814649, 13.472004], [-1.307177, 7.814649, 16.536455], [-1.307177, 7.814649, 19.600905], [1.268624, 7.890783, 10.407554], [1.268624, 7.890783, 13.472004], [1.268624, 7.890783, 16.536455], [1.268624, 7.890783, 19.600905], [-1.430419, 11.688685, 13.472004], [-1.430419, 11.688685, 16.536455], [-1.430419, 11.688685, 19.600905], [2.953961, 3.995037, 11.93978], [2.953961, 3.995037, 15.00423], [2.953961, 3.995037, 18.06868], [-0.119357, 7.737042, 11.93978], [-0.119357, 7.737042, 15.00423], [-0.119357, 7.737042, 18.06868], [-0.119357, 7.737042, 0.0], [1.332341, 1.871003, 10.407554], [1.332341, 1.871003, 13.472004], [1.332341, 1.871003, 16.536455], [1.332341, 1.871003, 19.600905], [1.502263, 9.861077, 13.472004], [1.502263, 9.861077, 16.536455], [1.502263, 9.861077, 19.600905], [4.296075, 1.054039, 11.93978], [4.296075, 1.054039, 15.00423], [4.296075, 1.054039, 18.06868], [-1.461471, 10.67804, 11.93978], [-1.461471, 10.67804, 15.00423], [-1.461471, 10.67804, 18.06868], [-1.461471, 10.67804, 0.0], [-0.009773, 4.812001, 10.407554], [-0.009773, 4.812001, 13.472004], [-0.009773, 4.812001, 16.536455], [-0.009773, 4.812001, 19.600905], [2.844377, 6.920079, 13.472004], [2.844377, 6.920079, 16.536455], [2.844377, 6.920079, 19.600905]]}, "structure_after_relaxing_A": {"symbols": ["O", "O", "O", "O", "O", "O", "O", "O", "O", "O", "O", "O", "O", "O", "O", "O", "O", "O", "O", "O", "O", "O", "O", "O", "O", "O", "O", "O", "O", "O", "O", "O", "O", "O", "O", "O", "O", "O", "O", "O", "O", "O", "Al", "Al", "Al", "Al", "Al", "Al", "Al", "Al", "Al", "Al", "Ga", "Ga", "Ga", "Ga", "Ga", "Ga", "Ga", "Ga", "Ga", "Ga", "Ga", "Ga", "Ga", "Ga", "Ga", "Ga", "Ga", "Ga", "O", "O", "O", "O", "O", "O", "O", "O", "O", "O", "O", "O", "O", "O", "O", "O", "O", "O", "O", "O", "O", "O", "O", "O", "O", "O", "O", "O", "O", "O", "O", "O", "O", "O", "O", "O", "O", "O", "O", "O", "O", "O", "Ga", "Ga", "Ga", "Ga", "Ga", "Ga", "Ga", "Ga", "Ga", "Ga", "Ga", "Ga", "Ga", "Ga", "Ga", "Ga", "Ga", "Ga", "Ga", "Ga", "Ga", "Ga", "Ga", "Ga", "Ga", "Ga", "Ga", "Ga"], "cell": [[5.738, 0.0, 0.0], [-2.903396, 11.732079, 0.0], [0.0, 0.0, 21.13313]], "positions": [[0.178285, 1.949341, 0.036878], [0.20971, 1.950557, 2.974415], [0.208004, 1.953868, 5.947174], [0.17553, 1.951749, 8.866321], [2.712957, 2.071134, 2.973711], [2.710891, 2.075685, 5.947174], [2.722678, 2.075161, 8.874963], [0.020216, 5.815018, -0.026579], [0.016978, 5.85205, 2.966933], [0.019542, 5.85516, 5.947174], [0.021845, 5.868797, 8.925363], [2.792395, 5.82787, 2.976351], [2.798989, 5.834285, 5.947174], [2.803615, 5.838845, 8.927548], [0.103944, 9.70317, -0.025386], [0.083372, 9.654637, 2.974294], [0.080509, 9.649936, 5.947174], [0.087435, 9.651458, 8.923698], [2.704955, 9.797189, 2.972204], [2.70541, 9.78351, 5.947174], [2.695117, 9.78342, 8.930606], [4.258173, 0.048013, 1.47731], [4.257364, 0.053898, 4.46038], [4.251497, 0.043683, 7.42889], [1.571682, 3.815336, 1.484549], [1.571164, 3.815975, 4.46038], [1.571809, 3.821, 7.428496], [1.575407, 3.851869, 10.378103], [4.077955, 3.938787, 1.487673], [4.086894, 3.926455, 4.46038], [4.087701, 3.940934, 7.424362], [-1.298918, 7.773014, 1.536521], [-1.266184, 7.754303, 4.46038], [-1.26634, 7.76001, 7.429574], [-1.286761, 7.782587, 10.370126], [1.256696, 7.869955, 1.526293], [1.24166, 7.859703, 4.46038], [1.243144, 7.858549, 7.429116], [1.488916, 0.035928, 1.470648], [1.49133, 0.043348, 4.46038], [1.488891, 0.032802, 7.442704], [1.48019, -0.029069, 10.443874], [2.919515, 3.988647, -0.000848], [2.919174, 3.987265, 2.976041], [2.919724, 3.990357, 5.947174], [2.921316, 3.992113, 8.902197], [-0.104172, 7.714156, 2.988212], [-0.10968, 7.711602, 5.947174], [-0.100838, 7.72206, 8.906995], [1.373792, 1.897124, 1.492513], [1.368629, 1.90306, 4.46038], [1.373079, 1.896973, 7.420462], [1.491919, 9.858676, 1.477576], [1.4819, 9.856323, 4.46038], [1.481617, 9.855136, 7.434576], [1.489685, 9.855647, 10.433917], [4.302115, 1.098441, -0.022854], [4.320756, 1.114142, 2.966783], [4.317412, 1.122059, 5.947174], [4.302248, 1.098496, 8.923727], [-1.449086, 10.707192, 2.968566], [-1.453386, 10.705687, 5.947174], [-1.455649, 10.68196, 8.923648], [-0.032216, 4.775193, 1.483513], [-0.030738, 4.787496, 4.46038], [-0.027824, 4.792291, 7.438315], [2.840004, 6.889421, 1.485031], [2.850003, 6.906006, 4.46038], [2.853136, 6.905162, 7.434824], [2.845974, 6.913761, 10.412022], [0.13891, 1.970832, 11.945569], [0.144521, 1.948609, 15.00423], [0.141103, 1.970454, 18.073282], [2.719706, 2.036293, 11.943996], [2.720323, 2.024743, 15.00423], [2.719836, 2.031906, 18.071042], [2.722147, 2.075033, 0.028688], [0.016778, 5.81032, 11.948611], [0.021279, 5.822645, 15.00423], [0.011618, 5.806839, 18.07418], [2.814704, 5.910897, 11.948786], [2.813325, 5.909434, 15.00423], [2.806668, 5.897715, 18.059784], [2.80532, 5.84513, -0.028081], [0.109336, 9.696698, 11.944964], [0.114281, 9.707337, 15.00423], [0.113196, 9.705082, 18.067525], [2.690627, 9.768968, 11.952188], [2.690083, 9.783471, 15.00423], [2.689685, 9.788131, 18.063025], [2.701241, 9.78179, -0.030602], [4.264642, 0.051344, 10.431152], [4.263875, 0.03927, 13.476225], [4.265023, 0.043394, 16.536455], [4.26955, 0.059286, 19.595584], [1.569629, 3.84357, 13.474648], [1.565979, 3.841297, 16.536455], [1.575724, 3.84482, 19.646291], [4.116674, 3.919198, 10.363611], [4.141922, 3.913143, 13.470316], [4.141781, 3.917431, 16.536455], [4.10491, 3.913864, 19.65809], [-1.307984, 7.815212, 13.469245], [-1.307177, 7.814649, 16.536455], [-1.321917, 7.800499, 19.593967], [1.253867, 7.872598, 10.380173], [1.264124, 7.886647, 13.471932], [1.268624, 7.890783, 16.536455], [1.266084, 7.884464, 19.593456], [-1.431873, 11.694536, 13.478226], [-1.430419, 11.688685, 16.536455], [-1.423579, 11.707771, 19.580795], [2.962497, 4.001755, 11.929403], [2.953961, 3.995037, 15.00423], [2.959963, 3.991502, 18.080897], [-0.130178, 7.722582, 11.928104], [-0.119357, 7.737042, 15.00423], [-0.122161, 7.726888, 18.073118], [-0.134085, 7.722738, -0.008787], [1.333062, 1.884677, 10.416892], [1.334103, 1.879126, 13.473914], [1.332341, 1.871003, 16.536455], [1.331503, 1.884435, 19.609878], [1.498611, 9.853356, 13.477735], [1.502263, 9.861077, 16.536455], [1.498922, 9.863237, 19.588509], [4.2953, 1.063619, 11.956427], [4.296075, 1.054039, 15.00423], [4.297922, 1.061535, 18.06225], [-1.465146, 10.673477, 11.956888], [-1.461471, 10.67804, 15.00423], [-1.460129, 10.676727, 18.064455], [-1.461295, 10.702694, -0.021824], [-0.02275, 4.805529, 10.414677], [-0.008705, 4.805078, 13.479366], [-0.009773, 4.812001, 16.536455], [-0.028229, 4.78294, 19.598954], [2.842431, 6.922283, 13.476738], [2.844377, 6.920079, 16.536455], [2.832478, 6.894502, 19.599421]]}}, "run_times": ["r²SCAN relaxation of a strained layer in the DFT code (20 atoms): 28 s on 16 vCPUs (AMD EPYC).", "r²SCAN bands and permittivity of a strained layer in the DFT code (20 atoms): 78 s on 16 vCPUs (AMD EPYC).", "r²SCAN, HSE06, dielectric-dependent hybrid and spin–orbit levels of a strained layer in the DFT code (20 atoms): 82 s on 16 vCPUs (AMD EPYC).", "r²SCAN relaxation of a strained layer in the DFT code (20 atoms): 20 s on 16 vCPUs (AMD EPYC).", "r²SCAN bands and permittivity of a strained layer in the DFT code (20 atoms): 316 s on 16 vCPUs (AMD EPYC).", "r²SCAN, HSE06, dielectric-dependent hybrid and spin–orbit levels of a strained layer in the DFT code (20 atoms): 64 s on 16 vCPUs (AMD EPYC).", "r²SCAN relaxation of the superlattice (140 atoms): 117 s on 16 vCPUs (AMD EPYC)."]}